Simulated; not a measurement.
{"material": "amorphous SiO₂/largely crystalline HfO₂ with an oxide layer of 75% Yb and 25% In", "family": "dipole layers between amorphous silica and largely crystalline hafnia", "design": {"dopant": "Yb", "codopant": "In", "share": 25}, "added_cations_1e14_per_cm2": {"In": 1.81, "Yb": 5.44}, "method": "Learned potentials made this structure. NEP89 quenched the two films, and PET-MAD relaxed them, and then, with every mass set to 25 u, melted the middle of the stack at 5000 K, held it at 3200 K for 4.5 ps, cooled it to 1400 K in 9 ps and then to 100 K, and relaxed it. r²SCAN in VASP at 420 eV (PAW, Γ point, dipole correction) then relaxed it for up to 12 steps, towards 0.12 eV/Å. Atoms tagged 0 stayed where the potentials put them, and those tagged 2 moved as one body. A threshold shift is the vacuum step of a blank, which is the same stack with a layer of HfO₂, less this stack's. The learned potential is poor for open 4f shells, so it melted Lu in place of Yb, and only the DFT relaxation tells the two apart. There Yb is trivalent, with its 4f electrons held in the core, so their levels are left out of the gap. Our DFT code has no PAW file of Eu, Gd or Yb with 4f in the core, so VASP calculated these cells. The undoped ones are our DFT code's.", "check_against_measurements": "This method missed its check: for six elements, differences between mean shifts were 0.32 V off, where 0.25 was allowed and predicting no change gives 0.44. That supports a large change's direction, and not its size. The other quantities are unchecked. No measured shift was compared for In. No measured shift was compared for Yb.", "limits": "There is no silicon channel, gate metal or fixed charge, and the layer was put at the interface by hand. The potentials have no explicit long-range electrostatics. PET-MAD's energies favour large dipoles more than r²SCAN's do, so it probably exaggerates differences between layers. The slab's free faces can set its gap. The melt's height is fixed by an assumed volume for each oxide, which the added thickness mostly repeats.", "note": "This is one small glass. Its step scatters from glass to glass by 0.6 to 1.2 V, depending on the layer, so only the mean of many is a prediction. A state's shares are of its weight inside VASP's PAW spheres, and another division would give other shares.", "zero_of_the_shifts": "The blank only adds HfO₂ to HfO₂, which should shift nothing, yet its vacuum step lies 0.26 ± 0.05 V from that of the stack with no layer, for an unknown cause. So the zero of these shifts is unsure by about that much, and those from the blank were mostly more negative than the measured ones. This layer's mean shift is negative from the blank and positive from the stack with no layer, so the calculation doesn't show which way it moves a threshold.", "threshold_shift_of_all_cells_V": {"mean": -0.165, "standard_error": 0.072, "cells": 125, "mean_from_the_stack_with_no_layer": 0.103}, "r2SCAN": {"vacuum_step_hafnia_less_silica_eV": -1.668, "slab_gap_eV": 3.865, "highest_filled_state_shares": {"O": 0.92, "Si": 0.0, "Hf": 0.03, "In": 0.01, "Yb": 0.04}, "lowest_empty_state_shares": {"O": 0.38, "Si": 0.05, "Hf": 0.13, "In": 0.3, "Yb": 0.13}, "threshold_shift_V": 0.669, "largest_force_left_eV_per_angstrom": 0.117, "dopants": {"In": {"effective_coordination_number": 4.77, "oxygen_bond_angstrom": 2.139, "share_of_its_oxygens_on_Si": 0.9, "share_of_its_oxygens_on_Hf": 0.2}, "Yb": {"effective_coordination_number": 5.11, "oxygen_bond_angstrom": 2.201, "share_of_its_oxygens_on_Si": 0.62, "share_of_its_oxygens_on_Hf": 0.5}}, "Si_O_Si_bridges": 35, "oxygens_on_one_Si": 26, "O_O_bonds": 0}, "structure_from_the_learned_potentials": {"cell_angstrom": [10.5, 10.5, 29.0], "elements": "O O Si Si Si Si O Si O O O Si O O O O O O O O Si Si Si Si O O O O O O O Si O O O O O O Si O Si O O O Si Si Si Si O O Si Si Si O O O Si O O O O O O Si Si Si O O O O O O Hf O O O Hf O Hf O O Hf Hf O Hf O O O O Hf O Hf Hf O O O O O O O O O O O O O O O O Hf O O Hf Hf O Hf O O O O Hf Hf Hf O Hf Hf Hf Hf O O O O O O Hf O O O O Hf Hf O O Hf In O O Yb O Yb O O O Yb Yb O Yb O O O O In Yb O", "tags": "01000011111001110101001001000010001001101101101111101111101100010011000011211122222122212221112211222121211111121222211212121221121122211211212111111111111111111111", "positions_angstrom": [[1.488, 1.186, 6.992], [1.356, 0.591, 11.722], [5.208, 3.607, 6.336], [2.001, 6.512, 8.557], [0.108, 1.765, 7.687], [2.524, 10.424, 6.766], [8.808, 3.594, 11.745], [9.294, 0.321, 14.655], [3.856, 0.165, 12.599], [5.649, 5.553, 16.379], [9.55, 0.146, 13.075], [10.142, 4.735, 7.987], [2.964, 9.984, 8.285], [5.413, 4.467, 12.931], [4.855, 9.57, 10.162], [3.816, 9.96, 15.661], [0.076, 7.246, 5.193], [6.314, 8.773, 13.109], [6.92, 10.474, 6.205], [0.658, 3.81, 13.842], [5.449, 0.636, 6.539], [6.545, 5.991, 6.478], [5.423, 5.412, 11.689], [3.738, 6.014, 6.201], [5.057, 3.62, 7.953], [7.116, 5.714, 11.322], [7.717, 6.801, 5.722], [5.443, 2.107, 5.86], [2.614, 6.814, 5.369], [1.752, 9.341, 5.835], [2.332, 6.928, 10.1], [5.653, 4.68, 9.016], [9.348, 0.839, 7.178], [1.266, 7.563, 7.561], [5.198, 1.616, 15.199], [9.539, 5.99, 7.166], [3.376, 6.123, 7.786], [2.34, 8.003, 12.479], [6.636, 1.492, 14.339], [9.103, 8.836, 6.308], [2.81, 6.678, 11.648], [0.112, 1.825, 9.28], [10.342, 3.314, 7.206], [2.291, 5.28, 12.263], [3.661, 8.406, 16.244], [9.23, 7.217, 6.122], [2.879, 1.165, 11.724], [4.041, 0.966, 16.221], [4.715, 5.091, 10.245], [9.162, 4.695, 9.349], [2.208, 3.957, 13.269], [4.172, 0.146, 9.164], [2.469, 4.673, 18.816], [3.063, 4.087, 14.642], [6.8, 3.765, 9.794], [4.477, 6.772, 11.963], [8.093, 4.383, 10.525], [7.96, 9.428, 8.402], [2.731, 2.674, 12.381], [7.915, 0.561, 10.502], [6.523, 4.466, 5.91], [3.907, 4.44, 5.774], [3.986, 0.092, 6.019], [8.422, 9.596, 9.94], [1.427, 7.761, 5.944], [8.323, 10.082, 6.976], [7.605, 8.506, 10.806], [3.538, 1.29, 10.197], [5.176, 6.732, 6.011], [1.083, 5.178, 8.597], [6.45, 5.825, 8.129], [5.37, 0.556, 8.158], [7.49, 1.913, 19.726], [0.002, 1.841, 17.69], [7.533, 4.347, 21.985], [7.345, 2.952, 14.65], [0.219, 8.299, 16.779], [7.275, 8.408, 17.739], [7.534, 8.128, 23.364], [0.538, 6.881, 21.782], [4.033, 4.353, 21.994], [5.784, 5.464, 22.268], [4.031, 8.131, 23.369], [7.755, 6.052, 14.127], [5.784, 0.22, 22.276], [0.533, 4.352, 21.994], [9.283, 1.582, 23.756], [0.41, 9.472, 18.432], [2.282, 1.587, 23.764], [4.033, 2.883, 23.388], [5.783, 1.584, 23.754], [0.449, 7.788, 19.947], [7.573, 7.218, 19.688], [9.066, 8.44, 20.052], [2.283, 9.279, 23.8], [2.283, 4.032, 23.807], [4.368, 8.378, 17.729], [5.812, 0.468, 20.116], [9.28, 4.027, 23.806], [0.536, 9.606, 21.984], [4.026, 1.634, 21.801], [7.436, 0.825, 18.03], [2.282, 6.837, 23.747], [2.739, 1.839, 16.259], [7.532, 1.629, 21.799], [6.456, 1.33, 12.802], [4.483, 7.639, 15.084], [5.82, 5.79, 20.064], [0.522, 6.843, 18.258], [5.871, 4.662, 18.244], [2.918, 3.169, 19.161], [4.021, 6.882, 21.783], [5.99, 9.732, 18.407], [0.535, 8.129, 23.369], [5.785, 9.275, 23.796], [2.283, 0.225, 22.282], [7.533, 9.602, 21.978], [2.424, 8.265, 19.971], [2.087, 8.066, 16.223], [4.032, 9.606, 21.984], [7.735, 7.402, 12.535], [0.533, 2.882, 23.388], [4.064, 1.685, 19.684], [9.284, 6.832, 23.736], [8.291, 2.397, 16.79], [9.283, 5.463, 22.268], [2.283, 5.469, 22.273], [3.997, 7.191, 19.66], [5.697, 3.014, 19.576], [5.786, 4.029, 23.806], [9.61, 7.602, 12.67], [9.214, 0.756, 20.181], [5.781, 6.835, 23.734], [0.535, 1.634, 21.801], [7.533, 2.88, 23.384], [2.244, 5.607, 20.136], [9.318, 5.821, 20.013], [9.282, 9.272, 23.794], [9.384, 4.095, 16.256], [9.668, 5.289, 17.988], [9.285, 0.219, 22.277], [5.755, 8.348, 19.878], [7.532, 6.876, 21.78], [0.45, 0.791, 19.238], [4.206, 8.75, 13.354], [9.768, 1.784, 15.2], [9.994, 9.614, 10.342], [1.024, 2.999, 16.06], [7.657, 0.443, 15.103], [5.184, 4.053, 14.989], [6.434, 3.205, 16.972], [4.577, 0.75, 17.781], [2.336, 0.623, 20.062], [7.229, 6.916, 16.124], [0.432, 9.128, 12.17], [9.921, 9.582, 15.469], [9.838, 1.432, 11.12], [7.585, 5.828, 18.073], [1.191, 4.462, 17.798], [9.392, 6.792, 16.471], [8.48, 3.319, 18.676], [6.165, 10.304, 11.521], [8.986, 4.23, 13.973], [3.829, 5.47, 18.28]]}, "structure_after_r2SCAN": {"cell_angstrom": [10.5, 10.5, 29.0], "elements": "O O Si Si Si Si O Si O O O Si O O O O O O O O Si Si Si Si O O O O O O O Si O O O O O O Si O Si O O O Si Si Si Si O O Si Si Si O O O Si O O O O O O Si Si Si O O O O O O Hf O O O Hf O Hf O O Hf Hf O Hf O O O O Hf O Hf Hf O O O O O O O O O O O O O O O O Hf O O Hf Hf O Hf O O O O Hf Hf Hf O Hf Hf Hf Hf O O O O O O Hf O O O O Hf Hf O O Hf In O O Yb O Yb O O O Yb Yb O Yb O O O O In Yb O", "tags": "01000011111001110101001001000010001001101101101111101111101100010011000011211122222122212221112211222121211111121222211212121221121122211211212111111111111111111111", "positions_angstrom": [[1.488, 1.186, 6.992], [1.378, 0.74, 11.705], [5.208, 3.607, 6.336], [2.001, 6.512, 8.557], [0.108, 1.765, 7.687], [2.524, 10.424, 6.766], [8.825, 3.684, 11.705], [9.268, 0.495, 14.465], [3.895, 0.347, 12.558], [5.676, 5.74, 16.208], [9.529, 0.255, 12.9], [10.142, 4.735, 7.987], [2.964, 9.984, 8.285], [5.404, 4.607, 12.848], [4.847, 9.594, 10.2], [3.95, 10.049, 15.388], [0.076, 7.246, 5.193], [6.434, 8.922, 13.061], [6.92, 10.474, 6.205], [0.68, 3.955, 13.666], [5.449, 0.636, 6.539], [6.545, 5.991, 6.478], [5.452, 5.54, 11.605], [3.738, 6.014, 6.201], [5.057, 3.62, 7.953], [7.148, 5.812, 11.232], [7.717, 6.801, 5.722], [5.443, 2.107, 5.86], [2.614, 6.814, 5.369], [1.752, 9.341, 5.835], [2.338, 7.01, 10.064], [5.653, 4.68, 9.016], [9.348, 0.839, 7.178], [1.266, 7.563, 7.561], [5.176, 1.79, 14.957], [9.539, 5.99, 7.166], [3.376, 6.123, 7.786], [2.412, 8.154, 12.402], [6.624, 1.682, 14.121], [9.103, 8.836, 6.308], [2.882, 6.825, 11.586], [0.143, 1.861, 9.273], [10.342, 3.314, 7.206], [2.384, 5.435, 12.219], [3.699, 8.514, 16.003], [9.23, 7.217, 6.122], [2.911, 1.302, 11.664], [4.021, 1.077, 15.934], [4.704, 5.138, 10.212], [9.151, 4.72, 9.326], [2.251, 4.095, 13.166], [4.172, 0.146, 9.164], [2.496, 4.885, 18.515], [3.048, 4.19, 14.58], [6.79, 3.777, 9.814], [4.558, 6.934, 11.838], [8.075, 4.457, 10.494], [7.96, 9.428, 8.402], [2.776, 2.834, 12.264], [8.045, 0.637, 10.405], [6.523, 4.466, 5.91], [3.907, 4.44, 5.774], [3.986, 0.092, 6.019], [8.533, 9.65, 9.884], [1.427, 7.761, 5.944], [8.323, 10.082, 6.976], [7.661, 8.597, 10.747], [3.549, 1.345, 10.129], [5.176, 6.732, 6.011], [1.083, 5.178, 8.597], [6.45, 5.825, 8.129], [5.37, 0.556, 8.158], [7.486, 2.103, 19.448], [-0.013, 2.051, 17.454], [7.545, 4.577, 21.673], [7.342, 3.127, 14.464], [0.249, 8.474, 16.526], [7.28, 8.63, 17.48], [7.546, 8.358, 23.052], [0.551, 7.111, 21.471], [4.046, 4.583, 21.683], [5.796, 5.694, 21.956], [4.044, 8.361, 23.058], [7.739, 6.173, 13.982], [5.796, 0.449, 21.965], [0.546, 4.582, 21.682], [9.296, 1.812, 23.445], [0.442, 9.664, 18.162], [2.295, 1.817, 23.452], [4.045, 3.113, 23.076], [5.796, 1.814, 23.442], [0.474, 8.002, 19.653], [7.595, 7.453, 19.405], [9.089, 8.646, 19.76], [2.296, 9.509, 23.489], [2.296, 4.261, 23.495], [4.375, 8.553, 17.496], [5.815, 0.678, 19.824], [9.292, 4.257, 23.494], [0.549, 9.836, 21.672], [4.038, 1.864, 21.489], [7.436, 1.02, 17.758], [2.294, 7.067, 23.436], [2.637, 1.812, 15.943], [7.544, 1.859, 21.487], [6.496, 1.534, 12.574], [4.54, 7.704, 14.892], [5.838, 6.018, 19.794], [0.552, 7.04, 17.981], [5.928, 4.864, 18.031], [2.971, 3.368, 18.782], [4.034, 7.112, 21.472], [5.993, 9.941, 18.136], [0.548, 8.359, 23.057], [5.798, 9.505, 23.484], [2.296, 0.455, 21.97], [7.546, 9.832, 21.666], [2.446, 8.455, 19.687], [2.11, 8.252, 15.946], [4.044, 9.836, 21.672], [7.798, 7.528, 12.444], [0.546, 3.112, 23.077], [4.076, 1.894, 19.384], [9.297, 7.062, 23.424], [8.27, 2.583, 16.559], [9.296, 5.693, 21.956], [2.295, 5.699, 21.961], [4.03, 7.412, 19.373], [5.706, 3.207, 19.323], [5.799, 4.259, 23.495], [9.661, 7.741, 12.638], [9.221, 0.966, 19.888], [5.794, 7.065, 23.423], [0.548, 1.864, 21.49], [7.546, 3.11, 23.073], [2.236, 5.781, 19.849], [9.344, 6.035, 19.733], [9.294, 9.502, 23.482], [9.394, 4.273, 16.038], [9.68, 5.512, 17.715], [9.297, 0.449, 21.965], [5.782, 8.568, 19.61], [7.544, 7.106, 21.468], [0.455, 0.985, 18.969], [4.304, 8.923, 13.205], [9.741, 1.973, 14.964], [10.1, 9.61, 10.24], [1.046, 3.153, 15.834], [7.634, 0.625, 14.897], [5.196, 4.216, 14.881], [6.407, 3.382, 16.742], [4.564, 0.928, 17.501], [2.347, 0.853, 19.775], [7.205, 7.125, 15.902], [0.504, 9.245, 12.076], [9.917, 9.778, 15.286], [9.866, 1.605, 11.114], [7.614, 6.047, 17.826], [1.21, 4.678, 17.507], [9.399, 6.992, 16.222], [8.432, 3.528, 18.419], [6.275, 10.417, 11.394], [9.006, 4.405, 13.846], [3.861, 5.695, 18.028]]}, "run_times": ["melt and quench of 2 cells with the learned potential PET-MAD, 64 runs (164 atoms): 4,088 to 6,541 s each on 4 vCPUs (AMD EPYC).", "r²SCAN relaxation in VASP, 127 runs (164 atoms): 902 to 9,894 s each on 16 vCPUs (AMD EPYC, Intel Xeon).", "HSE06 single point in VASP, 4 runs (164 atoms): 1,234 to 2,274 s each on 16 vCPUs (AMD EPYC).", "r²SCAN relaxation in VASP, with no result as it passed its time limit: 24,004 s on 16 vCPUs (AMD EPYC)."]}